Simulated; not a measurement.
{"reaction": "SeCl(NEt2) → SeCl + NEt2", "what": "Loss of NEt2 from chloro(diethylamido)selenium as a radical, in the gas", "ligands": {"NEt2": "diethylamido"}, "about": "Each species is calculated as one uncharged molecule in vacuum, in its lowest form found, whatever its form in a real solid, liquid or vapour. Molecules are chosen to fill series, and some have never been made.", "series": ["Loss of NEt2 from MCl(NEt2) as a radical, in the gas", "Loss of X from SeClX as a radical, in the gas", "Loss of NEt2 from Se(NEt2)Z as a radical, in the gas"], "method": {"program": "The DFT code, in Gaussian basis sets, with all electrons and scalar relativity (X2C).", "structures": "Shapes, conformers and spins were searched with the learned potential OrbMol-v2. The lowest few of each spin were then relaxed in PBE0-D3(BJ), which also gave the harmonic vibrations. That used x2c-TZVPPall on C and H, and the energies' basis on other atoms.", "energies": "Single points on those structures, each with a search for lower electronic states, in x2c-TZVPPall (quadruple zeta from K on) with added diffuse functions, and with no counterpoise correction. Open shells are unrestricted, and so is a singlet where that lowers it. Each species has the spin that is lowest in ωB97M-V, which is the main method. ωB97M(2) is a double hybrid.", "CCSD(T)": "On restricted Hartree–Fock orbitals, in x2c-TZVPPall, plus MP2's change on going to x2c-QZVPPall with added diffuse functions. Hf to Hg instead have cc-pwCVTZ-PP and cc-pwCVQZ-PP, with core potentials. The valence is correlated, with any shells just under it, and the rest is frozen. It isn't extrapolated to a complete basis.", "thermal_terms": "An ideal gas at 1 bar, of rigid rotors with PBE0-D3(BJ)'s unscaled harmonic vibrations. The entropy of modes under about 100 cm⁻¹ is damped by Grimme's formula. Only one conformer counts, so entropies and free energies of floppy molecules are rough. All the methods share these terms, and the spin–orbit shift.", "charges_and_bond_orders": "Intrinsic charges and spin populations come from the DFT code's own form of intrinsic atomic orbitals, and bond orders are Wiberg–Mayer indices in similar orbitals.", "spin_orbit_coupling": "Only degenerate radicals' first-order lowering is counted, from their PBE0 orbitals, or for a free atom from the DFT code's built-in PBE atom."}, "check_against_measurements": "This reaction counts as unchecked, as the check had too few cases like it. On 36 measured main-group bond enthalpies (nearly all to H, halogens or alkyls, and none of them to Ga or In), ωB97M-V is off by a mean of 10 kJ/mol (3.1%), and passes the marks that were set beforehand.", "check_of_the_search": "Of 139 random reactions that were searched again, with 2.5 times the effort and other random starts, 0 of 263 species and 2 of 32 saddles came out over 4 kJ/mol lower. The largest fall in a barrier was 41 kJ/mol (13%). The reaction enthalpies moved by a mean of 0.1 kJ/mol (0.04%). That leaves out 1 whose repeat hadn't ended.", "products_less_reactants": {"enthalpy_at_298_K_kJ_per_mol": {"ωB97M-V": 221.9, "PBE0-D3(BJ)": 222.3, "r²SCAN-D4": 213.2, "ωB97M(2)": 237.5, "CCSD(T)": 232.8}, "agreement": "The 5 values agree on its sign. They span 24 kJ/mol, or 11% of ωB97M-V's.", "its_parts_kJ_per_mol": {"ωB97M-V electronic energy": 244.2, "spin–orbit shift": -10.5, "PBE0-D3(BJ) zero-point energy": -13.8, "heating to 298 K": 2.0}, "PBE0-D3(BJ)_entropy_at_298_K_J_per_mol_K": 172, "ωB97M-V_Gibbs_energy_at_1_bar_kJ_per_mol": {"298 K": 171, "500 K": 135, "700 K": 99}, "D3(BJ)_dispersion's_part_of_PBE0's_value_kJ_per_mol": 17.1}, "the_broken_bond_in_PBE0-D3(BJ)": {"ligand": "NEt2", "distances_Å": {"Se–N": 1.781}, "bond_order": 1.09, "relaxed_force_constant_N_per_m": 332, "ligand's_intrinsic_charge_e": -0.08, "ligand's_Bader_charge_e": -0.27, "electronic_energy_to_part_the_unrelaxed_fragments_kJ_per_mol": 262, "their_relaxation_afterwards_kJ_per_mol": {"the rest": -9, "the ligand": -9}}, "ceilings_on_the_rate": {"method": "A rough ceiling, as no path was searched: the equilibrium constant, times the rate at which the two products would rejoin if every collision of hard spheres 5 Å across did so, and at most kT/h. A barrier to rejoining, a change of spin or the need to line up makes the real rate lower, perhaps by powers of ten. It's the forward rate alone, in the high-pressure limit, so a small molecule at a reactor's pressure can be far slower, and a surface far faster. The rates aren't checked against measurements, and an error of 10 kJ/mol changes one 8-fold at 300 °C. The methods share their entropies, whose error can be tenfold too, and isn't in the spread.", "200 °C": {"log10_of_the_rate_per_s": {"ωB97M-V": -5.7, "PBE0-D3(BJ)": -5.7, "r²SCAN-D4": -4.7, "ωB97M(2)": -7.4, "CCSD(T)": -6.9}, "spread_across_methods_in_powers_of_ten": 2.7, "in_ωB97M-V": {"set_by": "the products' parting", "ΔH_kJ_per_mol": 221, "log10_of_the_prefactor_of_exp(−ΔH/RT)_per_s": 18.8}}, "300 °C": {"log10_of_the_rate_per_s": {"ωB97M-V": -1.4, "PBE0-D3(BJ)": -1.4, "r²SCAN-D4": -0.6, "ωB97M(2)": -2.8, "CCSD(T)": -2.4}, "spread_across_methods_in_powers_of_ten": 2.2, "in_ωB97M-V": {"set_by": "the products' parting", "ΔH_kJ_per_mol": 221, "log10_of_the_prefactor_of_exp(−ΔH/RT)_per_s": 18.7}}, "400 °C": {"log10_of_the_rate_per_s": {"ωB97M-V": 1.6, "PBE0-D3(BJ)": 1.6, "r²SCAN-D4": 2.3, "ωB97M(2)": 0.4, "CCSD(T)": 0.8}, "spread_across_methods_in_powers_of_ten": 1.9, "in_ωB97M-V": {"set_by": "the products' parting", "ΔH_kJ_per_mol": 220, "log10_of_the_prefactor_of_exp(−ΔH/RT)_per_s": 18.7}}}, "species": [{"species": "SeCl(NEt2)", "name": "chloro(diethylamido)selenium", "formula": "C4H10ClNSe", "spin": "singlet", "starts_relaxed": {"by the learned potential": 36, "by DFT, until clearly higher": 3}, "in_PBE0-D3(BJ)": {"bonds_to_the_centre": [{"ligand": "Cl", "count": 1, "distances_Å": {"Se–Cl": 2.228}, "bond_order": 0.77, "relaxed_force_constant_N_per_m": 173, "ligand's_intrinsic_charge_e": -0.33}, {"ligand": "NEt2", "count": 1, "distances_Å": {"Se–N": 1.781}, "bond_order": 1.09, "relaxed_force_constant_N_per_m": 332, "ligand's_intrinsic_charge_e": -0.08}], "angles_degrees": {"Cl–Se–N": [104]}, "centre's_charge_e": {"intrinsic": 0.41, "Bader": 0.69}, "dipole_moment_D": 2.91, "highest_filled_level_eV": -6.48, "orbital_gap_eV": 4.79, "zero_point_energy_kJ_per_mol": 369.0, "entropy_at_298_K_J_per_mol_K": 410, "strongest_harmonic_infrared_bands_[cm⁻¹,km/mol]": [[349, 69], [1405, 32], [3006, 57], [3067, 40], [3133, 38]], "atoms_Å": "Se 0.000 0.000 0.000; Cl -0.154 2.222 -0.064; C 2.839 -0.435 1.341; C 2.784 0.020 -0.098; N 1.553 -0.345 -0.799; C 1.650 -0.124 -2.241; C 0.521 -0.726 -3.043; H 3.830 -0.224 1.747; H 2.104 0.081 1.956; H 2.657 -1.508 1.416; H 2.937 1.107 -0.160; H 3.599 -0.445 -0.660; H 1.730 0.953 -2.447; H 2.598 -0.574 -2.551; H 0.413 -1.790 -2.823; H 0.735 -0.614 -4.107; H -0.429 -0.236 -2.835"}}, {"species": "SeCl", "name": "selenium monochloride", "formula": "ClSe", "spin": "doublet", "⟨S²⟩_in_ωB97M-V": 0.753, "starts_relaxed": {"by the learned potential": 8, "by DFT, until clearly higher": 1}, "in_PBE0-D3(BJ)": {"bonds_to_the_centre": [{"ligand": "Cl", "count": 1, "distances_Å": {"Se–Cl": 2.117}, "bond_order": 1.16, "relaxed_force_constant_N_per_m": 298, "ligand's_intrinsic_charge_e": -0.13}], "centre's_charge_e": {"intrinsic": 0.13, "Bader": 0.3}, "centre's_intrinsic_spin_population": 0.89, "dipole_moment_D": 0.67, "highest_filled_level_eV": -6.81, "orbital_gap_eV": 2.36, "zero_point_energy_kJ_per_mol": 2.7, "entropy_at_298_K_J_per_mol_K": 245, "strongest_harmonic_infrared_bands_[cm⁻¹,km/mol]": [[455, 21]], "atoms_Å": "Se 0.000 0.000 0.000; Cl -0.009 -1.930 0.871"}}, {"species": "NEt2", "name": "diethylaminyl radical", "formula": "C4H10N", "smiles": "CC[N]CC", "spin": "doublet", "⟨S²⟩_in_ωB97M-V": 0.754}], "run_times": ["search over shapes, conformers and spins, with the learned potential OrbMol-v2, 3 runs (2 to 17 atoms): 10 to 98 s each on 4 vCPUs (AMD EPYC).", "PBE0-D3(BJ) relaxations and vibrations, in the DFT code (17 atoms): 325 s on 8 vCPUs (AMD EPYC).", "single points in four functionals, with PBE0's charges and bond orders, in the DFT code (17 atoms): 176 s on 8 vCPUs (AMD EPYC).", "PBE0-D3(BJ) relaxations and vibrations, in the DFT code, 2 runs (2 to 15 atoms): 38 to 48 s each on 4 vCPUs (AMD EPYC).", "single points in four functionals, with PBE0's charges and bond orders, in the DFT code, 2 runs (2 to 15 atoms): 37 to 64 s each on 4 vCPUs (AMD EPYC).", "CCSD(T) in a triple-zeta basis, and MP2 in a quadruple-zeta one, in the DFT code, 2 runs (15 to 17 atoms): 129 to 313 s each on 16 vCPUs (AMD EPYC).", "CCSD(T) in a triple-zeta basis, and MP2 in a quadruple-zeta one, in the DFT code (2 atoms): 16 s on 4 vCPUs (AMD EPYC).", "PBE0-D3(BJ) single points of the two unrelaxed fragments, in the DFT code (2 atoms): 8 s on 4 vCPUs (AMD EPYC)."]}